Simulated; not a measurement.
{"formula": "CeErS3", "space_group": "P2_1/m", "property": "surface energy and work function", "of": {"face": "(0 0 1)", "terminations": ["S, with Ce at 0.28 Å beneath it as cut", "S, with S at 0.21 Å and Ce at 0.78 Å beneath it as cut"]}, "method": {"name": "r²SCAN on a slab", "program": "our DFT code", "known_error": "In our r²SCAN tests on four faces of Fe and Ni, work functions were 0.25 to 1.0 eV too low, and Fe's mean surface energy matched measurement; other magnets' are untested."}, "notes": ["The slab was started in the crystal's magnetic order, and no other was tried at the face.", "Its f electrons can settle in other orbitals than the crystal's, which isn't checked directly. In our tests that moved a metal's surface energy by about 0.1 J/m², and made an oxide's far too high.", "The surface stress is rough: in our test on one face of a metal, it went from 0.8 to 1.9 N/m with the mesh and the thickness.", "The moments are sizes, for each element's outermost atoms, however deep those lie. Each is within a sphere whose radius is about 0.4 of its atom's shortest bond, so a change in that bond at the face changes the value by that alone.", "The cut breaks 13.7 Ce–S (2.83 to 3.02 Å) and 2.3 Er–S (2.93 Å) bonds per nm², for the two new faces together.", "The slab's two sides differ, so its energy and stress are their means, and any pair of numbers is in the order of the terminations.", "The slab is bare and stoichiometric. A learned potential (PET-OMat) chose its cut and starting positions, from which r²SCAN relaxed it, with its middle held. A reconstruction may have been missed, and no other thickness was tried.", "The remaining notes are on the crystal's structure and ground state.", "Er is calculated as trivalent, with its 4f electrons held in the core, so their moment and levels are left out. Its PAW file is pslibrary's, regenerated with an added f projector that was set by agreement with VASP.", "r²SCAN leaves the 4f electron of trivalent Ce at the Fermi level, which can make an insulator a metal. A partly filled 4f shell has several states in r²SCAN, and a calculation can end in one that is up to 0.1 eV per atom above the lowest.", "Beside the open 4f shell of trivalent Ce, Eu or Yb, the gap in r²SCAN usually opens at the 4f levels, and was 4 to 8 times too narrow in our tests on five oxides.", "r²SCAN can choose the wrong magnetic order, or give one to a crystal that really has none."], "caution": "The crystal's structure or ground state is in some doubt; see the notes after the results.", "values": {"mean_surface_energy_J_per_m2": 0.85, "work_function_eV": [3.0, 5.82], "mean_tensile_surface_stress_averaged_over_directions_N_per_m": 1.0, "outer_atoms_move_out_from_slab_middle_A": [{"S": 0.06}, {"S": -0.09}], "moment_within_spheres_of_topmost_atoms_μB": [{"Ce": 1.12}, {"Ce": 0.36}], "their_moment_within_spheres_in_the_crystal_μB": [{"Ce": 0.98}, {"Ce": 0.97}]}, "structure": {"cell": {"a": 11.022, "b": 3.965, "c": 21.53, "beta": 101.28}, "sites": [["Ce", "2e", 0.0901, 0.25, 0.3636], ["Ce", "2e", 0.2001, 0.25, 0.0374], ["Ce", "2e", 0.3084, 0.25, 0.2334], ["Ce", "2e", 0.6972, 0.25, 0.2666], ["Er", "2e", 0.0303, 0.25, 0.8509], ["Er", "2e", 0.1798, 0.25, 0.546], ["Er", "2e", 0.4464, 0.25, 0.9167], ["Er", "2e", 0.5225, 0.25, 0.5875], ["S", "2e", 0.037, 0.25, 0.2295], ["S", "2e", 0.1253, 0.25, 0.6631], ["S", "2e", 0.2545, 0.25, 0.8237], ["S", "2e", 0.3641, 0.25, 0.4646], ["S", "2e", 0.4538, 0.25, 0.1346], ["S", "2e", 0.494, 0.25, 0.7201], ["S", "2e", 0.6436, 0.25, 0.0137], ["S", "2e", 0.6578, 0.25, 0.4016], ["S", "2e", 0.7482, 0.25, 0.6732], ["S", "2e", 0.795, 0.25, 0.8647], ["S", "2e", 0.9142, 0.25, 0.5367], ["S", "2e", 0.9421, 0.25, 0.0564]], "relaxed_in": "r²SCAN", "starting_structure": "a calculated one from the Materials Project", "slab": {"atoms": 80, "thickness_A": 21.1, "surface_cell": {"a": 7.93, "b": 11.02, "gamma": 89.9}}}, "ground_state": {"method": "r²SCAN", "program": "our DFT code", "energy_above_hull_meV_per_atom": 2, "magnetic_order_without_the_4f_moments_of_Er": "ferromagnetic", "kind_of_order_is_decided_in_this_method": false}, "notes_on_the_results": {"notes": ["Another cut of this face gives 0.67 J/m², as the mean of its two sides.", "The remaining notes are on the crystal's structure and ground state.", "The magnetic order is undecided, since the lowest states are too close to rank with confidence.", "A distortion to a lower symmetry shifts atoms by up to 0.03 Å, which is averaged out in the structure that is given."]}, "run_times": {"this_property": ["The learned potential PET-OMat, first guess at the structure, which DFT may not use (80 atoms): 12 s on 4 vCPUs (Intel Xeon).", "The learned potential PET-OMat, screening and relaxations of candidate slabs, 4 runs: from 88 s (at most 96 atoms, 1 face) to 8.2 min (at most 170 atoms, 7 faces) on 16 vCPUs (AMD EPYC), summing to 15 min.", "Our DFT code, r²SCAN relaxation in a fixed cell, 2 runs (80 atoms, 20 k-points, spin-polarised, cell with vacuum): 13 min (5 steps) and 15 min (4 steps) on 32 vCPUs (Intel Xeon).", "Our DFT code, r²SCAN relaxation in a fixed cell, 2 runs (80 atoms, 10 k-points, spin-polarised, cell with vacuum, 5 steps): 4.2 to 16 min each on 16 vCPUs.", "Our DFT code, r²SCAN single point, 3 runs (80 atoms, spin-polarised): from 11 min (147 k-points) to 14 min (140 k-points) on 32 vCPUs (Intel Xeon), summing to 37 min.", "Our DFT code, r²SCAN single point, 4 runs (80 atoms, spin-polarised): from 3.5 min (21 k-points, cell with vacuum) to 20 min (35 k-points, cell with vacuum) on 16 vCPUs, summing to 54 min.", "Our DFT code, r²SCAN single point with band energies (80 atoms, 35 k-points, bands at 17 k-points, spin-polarised, cell with vacuum): 15 min on 32 vCPUs (Intel Xeon).", "Together these used 67 vCPU-hours.", "These runs were for 4 cuts of its faces together."]}}